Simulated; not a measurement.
{"formula": "BaCaPtGa", "space_group": "Amm2", "property": "optical response and colour of a metal", "method": {"name": "r²SCAN", "program": "dft", "known_error": "In our tests on 21 metals, its reflectance near 633 nm missed the measured one by 4 percentage points in the median, but by 19 to 28 in copper, TiN and AuAl₂, and in an earlier test by 38 in VN."}, "notes": ["The spectrum is that of independent particles, without local fields or spin–orbit coupling. The free electrons' damping isn't calculated, but taken as 0.1 eV. The transitions between bands are smeared by 0.1 eV, and their lifetimes, which would smooth peaks and dips, are left out.", "A reflectance is a flat surface's at normal incidence, and the colour is that of its mirror reflection in daylight. They and ε are means over polarisations. The film is free-standing and has that mean ε, and the sunlight is AM1.5G. The sphere is far smaller than the wavelength, and a value for a range is a mean over photon energy. The dip is the lowest clear local minimum from 390 to 750 nm, and its place is only rough.", "The lowest plasmon is taken as the first energy at which ε₁ rises through zero with an ε₂ under 2, or under 5 if that zero is sharp. The strongest peak of energy loss can lie far higher."], "values": {"unscreened_plasma_energy_of_free_electrons_eV": 3.57, "least_unscreened_plasma_energy_over_polarisations_eV": 2.29, "polarisation_of_plasmon_and_onset": "along a", "lowest_plasmon_eV": 7.15, "interband_onset_eV": null, "reflectance_percent": {"450 nm": 47, "550 nm": 50, "633 nm": 49, "650 nm": 47}, "permittivity_at_633_nm": {"ε1": -2.1, "ε2": 14}, "dip_in_reflectance": {"wavelength_nm": 670, "reflectance_percent": 46}, "interband_ε2": {"0.5 eV": 43, "0.75 eV": 36, "1 eV": 21, "1.25 eV": 14, "1.5 eV": 14, "2 eV": 14, "3 eV": 5.5, "5 eV": 4.3}, "plasmonic_quality_−ε1/ε2_at_633_nm": 0.15, "colour_CIELAB": {"L*": 76, "a*": -2, "b*": 3, "C*": 4}, "sunlight_absorbed_by_an_opaque_piece_percent": 46, "daylight_through_a_10_nm_film_percent": 39, "width_of_hyperbolic_range_eV": 0.0, "absorption_of_a_small_sphere_in_water_um2_per_um3": {"400 to 700 nm": 29, "700 to 1350 nm": 9.2}, "mean_interband_ε2_from_800_to_2500_nm": 25}, "structure": {"cell": {"a": 4.423, "b": 4.437, "c": 12.281}, "sites": [["Ba", "2a", 0, 0, 0], ["Ca", "2b", 0.5, 0, 0.2703], ["Pt", "2b", 0.5, 0, 0.6159], ["Ga", "2a", 0, 0, 0.7121]], "relaxed_in": "r²SCAN", "starting_structure": "a calculated one from the Alexandria database"}, "ground_state": {"method": "r²SCAN", "program": "dft", "energy_above_hull_meV_per_atom": 86, "magnetic_order": "none"}, "notes_on_the_results": {"notes": ["The free electrons' plasma energy is 3.57 eV (4.6 along a, 3.4 along b and 2.3 along c). The plasmon is given for light polarised along a, where the crystal conducts best. That polarisation's ε₁ first rises through zero at 1.84 eV, but with an ε₂ of 14 that is too damped to count as a plasmon. The lowest zero that is sharp, or has little loss, is the plasmon at 7.15 eV. By axis, the lowest plasmons are: 7.15 eV (a zero at 1.84 eV is too damped) along a, none under 8 eV (a zero at 1.47 eV is too damped) along b and none under 8 eV (a zero at 0.38 eV is too damped) along c.", "Up to 8 eV, the mean ε₂ of the transitions between bands has local peaks of 49 at 0.6 eV and 6.2 at 4.5 eV. For light polarised along a, the ε₂ of the transitions between bands is already over 1 at 0.3 eV, the lowest energy that is looked at, so no onset is given. A clear window, in which it stays under 1 just above the plasmon, is looked for only where the plasmon lies under 5 eV.", "At 633 nm, by axis, ε is −3.7 + 20i along a, 2.2 + 7.1i along b and −4.9 + 15i along c. Depending on the polarisation, it reflects 58% along a, 32% along b and 56% along c, a contrast of 26 points.", "Between 0.5 and 5 eV, a small sphere of it in water absorbs with its most prominent peak at 3.44 eV, where its cross-section for each volume is 54 μm² per μm³ and ε is −0.94 + 4.4i for the polarisation that absorbs most. By 5 eV that cross-section has risen further, to 111. The sphere's plasmon needs ε₁ near −3.5 and a small ε₂.", "From 5.82 eV to 7.14 eV, ε₁ is negative for one polarisation and positive for another, and that is the widest of several such stretches. But to count as hyperbolic it has to be larger in size than ε₂ in both, and no such range is 0.05 eV wide. Within that stretch it comes nearest at 6.44 eV, where ε is −1.1 + 1.9i along a, 0.81 + 2.8i along b and −0.28 + 2.5i along c."]}, "run_times": {"this_property": ["r²SCAN single point with independent-particle optics (4 atoms, 480 k-points, 240-point k-mesh for the optics, 76 bands, k·p interpolation between the k-points): 2.5 min on 4 vCPUs (Intel Xeon)."]}}